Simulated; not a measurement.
{"series": "Knocking N off bare cubic TaN(100), from atom 57", "what_changes": "the kick's angle from the normal, at one azimuth", "about": "These values are gathered from the members' own records, and the series may have further members that aren't given here. A pair of members is compared in the methods that have both. The methods disagree on it if two put it in opposite orders, each by more than any stated margin, and it's otherwise too close to tell if one is within that margin. Signs are counted likewise. A percentage is null where the mean size is within the margin. Agreement between methods doesn't show that they're right.", "quantities": [{"quantity": "the least kick that takes it off, in eV", "methods_and_checks": ["Molecular dynamics in r²SCAN in VASP, on few k-points, with each threshold found to within 3%. Where surfaces are compared, each has one site, chosen for its few bonds to the host, and beside a foreign atom if any is. It needn't be the easiest site. A group's atoms all get the same velocity, and the threshold for a recoil of just one of them could be quite different. A sample was searched again in other functionals. Three thresholds in r²SCAN were checked against electron-beam damage. A threshold's largest part is the energy to free an atom, which was checked by 24 elements' cohesive energies, without zero-point or spin–orbit terms. In r²SCAN those are a mean of 0.36 eV (6%) off, and the differences between elements 0.51 eV (25%), of which 94% have the right sign. The three thresholds meet the marks that were set beforehand, and those differences miss theirs, of 20%. Neither check has a surface of this sort, so it's unchecked."], "members": [{"member": "0°", "note": "Its own record lists doubts.", "r²SCAN": 7.78}, {"member": "25°", "note": "After a weaker kick it comes back while moving fast sideways, and might then bounce off. Its own record lists doubts.", "r²SCAN": 9.76}, {"member": "50°", "note": "It probably has to squeeze past another atom. After a weaker kick it comes back while moving fast sideways, and might then bounce off. Its own record lists doubts.", "r²SCAN": 10.9}]}, {"quantity": "the frozen removal energy, in eV", "methods_and_checks": ["In VASP, on few k-points. The energy to take the kicked atoms far away with every atom frozen, theirs and the slab's, as single points on the r²SCAN structure. The slab and the free atoms are each neutral, and each the lowest that a few starting spins led to. The other methods start from r²SCAN's electronic states, and only rVV10 has long-range dispersion. Nothing relaxes, so it's more than a desorption energy. It can't be measured."], "members": [{"member": "0°", "note": "Its own record lists doubts.", "r²SCAN": 7.42, "r²SCAN+rVV10": 7.56, "PBEsol": 8.16, "RPBE": 7.07}, {"member": "25°", "note": "Its own record lists doubts.", "r²SCAN": 7.42, "r²SCAN+rVV10": 7.56, "PBEsol": 8.16, "RPBE": 7.07}, {"member": "50°", "note": "Its own record lists doubts.", "r²SCAN": 7.42, "r²SCAN+rVV10": 7.56, "PBEsol": 8.16, "RPBE": 7.07}], "agreement": {"margin": 0.1, "all methods": {"on_each_member's_sign": {"agree": 3, "disagree": 0}, "on_each_pair's_order": {"agree": 0, "disagree": 0, "too_close_to_tell": 3}}, "r²SCAN+rVV10 against r²SCAN": {"on_each_member's_sign": {"agree": 3, "disagree": 0}, "on_each_pair's_order": {"agree": 0, "disagree": 0, "too_close_to_tell": 3}, "mean_difference": 0.14, "mean_absolute_difference_as_percent_of_the_mean_size": 1.9, "mean_absolute_difference_in_changes_between_members_as_percent_of_their_mean_size": null}, "PBEsol against r²SCAN": {"on_each_member's_sign": {"agree": 3, "disagree": 0}, "on_each_pair's_order": {"agree": 0, "disagree": 0, "too_close_to_tell": 3}, "mean_difference": 0.74, "mean_absolute_difference_as_percent_of_the_mean_size": 10.0, "mean_absolute_difference_in_changes_between_members_as_percent_of_their_mean_size": null}, "RPBE against r²SCAN": {"on_each_member's_sign": {"agree": 3, "disagree": 0}, "on_each_pair's_order": {"agree": 0, "disagree": 0, "too_close_to_tell": 3}, "mean_difference": -0.35, "mean_absolute_difference_as_percent_of_the_mean_size": 4.7, "mean_absolute_difference_in_changes_between_members_as_percent_of_their_mean_size": null}}}]}